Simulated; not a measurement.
{"formula": "InAlP2", "space_group": "I-42d", "property": "point defect", "of": {"defect": "Al vacancy"}, "method": {"name": "HSE06 supercell at one k-point, with the atoms held where r²SCAN left them after a search in PBEsol, and corrected for its size", "program": "VASP 6.6.1, with our DFT code for the band gap and the permittivities, and pydefect 0.10.1 for the correction", "known_error": "This sort of defect wasn't checked systematically, but donors' levels deeper than 0.1 eV were 0.3 eV from measured ones on average, and anion vacancies' 0.5 eV."}, "notes": ["Charges from +3 to −3 were calculated, in a supercell of 48 atoms whose images lie 10.6 Å apart. There, at one mean-value k-point, away from Γ, VASP relaxed 43 defect structures with PBEsol, and then, with r²SCAN, the best at each charge that the defect held. A relaxation stops, often at its first step in the second functional, once it is predicted to gain under 4 meV more in the first or 8 meV in the second, and that gain is counted. One that runs out of steps may have up to 50 meV left. The size correction (after Kumagai and Oba) uses a static permittivity of 10.9 to 11.1 by axis.", "At a charge of −1 or above, the vacancy's holes can bond the anions around it in many ways. So further starting structures brought those anions together, or moved one towards the empty site. The most promising new structures, if any, were also relaxed in r²SCAN, and count where it finds them clearly lower. A still lower one isn't ruled out.", "The remaining notes are on the crystal's structure and ground state.", "The gap in r²SCAN is typically 20 to 30% too narrow, by our tests."], "caution": "Some of these results are doubtful; see the notes after them.", "structure": {"cell": {"a": 5.691, "c": 11.327}, "sites": [["In", "4a", 0, 0, 0], ["Al", "4b", 0, 0, 0.5], ["P", "8d", 0.2773, 0.25, 0.125]], "relaxed_in": "r²SCAN", "starting_structure": "a calculated one from the Alexandria database"}, "values": {"host_band_gap_eV": 2.36, "stable_charges": null, "transition_levels": [{"charges": "+3/+1", "above_valence_band_eV": 0.53, "below_conduction_band_eV": 1.83}, {"charges": "+1/-2", "above_valence_band_eV": null, "below_conduction_band_eV": null}, {"charges": "-2/-3", "above_valence_band_eV": 1.51, "below_conduction_band_eV": 0.84}]}, "ground_state": {"method": "r²SCAN", "program": "our DFT code", "energy_above_hull_meV_per_atom": 0, "magnetic_order": "none"}, "notes_on_the_results": {"notes": ["VASP then ran HSE06 on seven of the defect's structures and on the perfect cell, with the atoms held. Those are the states that were stable in r²SCAN or might become so, and the hybrid hasn't tested any other charge. The valence-band top is the perfect cell's highest level, moved by r²SCAN's step from its k-point to the true top, and the gap of 2.4 eV is HSE06's by our DFT code.", "The study in r²SCAN has these doubts. The closed shell at a charge of −1 came out unstable beside a stable open one, from whose structure it wasn't started. So a lower form or spin of it may have been missed, and its energy and levels aren't settled. The hybrid ran only on its structures, so a level beside a charge of −1 isn't settled here either.", "As the Fermi level rises through the gap, the defect's charge seems to go from +3 to +1, then −2, then −3. (+3/+1) lies 0.53 eV above the valence-band top and 1.83 eV below the conduction-band bottom. It takes more than one electron at once (negative U), and there the charge +2 lies 0.22 eV higher. (+1/−2) isn't settled, and came out 1.45 eV above the valence-band top and 0.91 eV below the conduction-band bottom. It takes more than one electron at once (negative U), and there the charge 0 lies 0.23 eV higher and −1 lies 0.58 eV higher. (−2/−3) lies 1.51 eV above the valence-band top and 0.84 eV below the conduction-band bottom.", "Counting from the valence-band top, the study from r²SCAN's energies, in the same gap, has (+3/+1) at 0.47 eV; (+1/−2) at 1.37 eV; (−2/−3) at 1.60 eV. Not all of that study's levels are settled.", "At a charge of −3, its 4 nearest P (at first 2.37 Å away) move about 0.1 Å inwards. At a charge of −2, with one unpaired electron and 67% of the atoms' spin on two P, its 4 nearest P (at first 2.37 Å away) move about 0.1 Å inwards. At a charge of +1, one P atom nearby moves 2.4 Å, into the empty site, and then has 3 P at 2.26 Å. At a charge of +3, one P atom nearby moves 2.3 Å, into the empty site, and then has 3 P at 2.26 Å.", "At a charge of +1 and +3 it has in effect become P on Al's site beside a vacancy of P. No barrier to that change was calculated, so a plain vacancy may persist, with other levels. Only the nearest neighbours are listed, so longer bonds may be left out."]}, "run_times": {"this_property": ["Our DFT code, r²SCAN single point (8 atoms, 75 k-points): 5 s on 4 vCPUs (AMD EPYC).", "Our DFT code, HSE06 single point with band energies (8 atoms, 75 k-points, bands at 3 k-points): 38 s on 16 vCPUs (AMD EPYC).", "Our DFT code, r²SCAN single point with band energies (8 atoms, 5×5×5 k-mesh, bands at 4 k-points): 6 s on 4 vCPUs (AMD EPYC).", "Our DFT code, r²SCAN DFPT Γ-point phonons, permittivity and Born charges with their ground state (8 atoms, 75 k-points, 7×7×7 k-mesh for the density and further k-points of its own for the field's response): 26 s on 16 vCPUs (AMD EPYC).", "pydefect, finite-size charge corrections, 56 runs: 2 to 4 s each on 4 vCPUs, summing to 2.1 min.", "Its runs, timed or not, include those on the perfect crystal, and the semilocal search for the defect's structures."]}}